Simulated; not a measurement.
{"formula": "Mg2GaAl2", "space_group": "Cmmm", "property": "relaxed structure and formation energy", "method": {"name": "r²SCAN", "program": "dft", "known_error": "On alloys and other crystals with few anions or none in our tests, it missed measured formation enthalpies by 0.05 eV per atom and volumes by 1.5% on average. Its competing phases and elements may have used any of our builds. Put on one zero, their energies agreed within 0.13 meV per atom in nine of ten, but about one magnetic run in fifty ended in another state."}, "notes": ["A learned potential took the relaxation's first steps, and DFT finished it. No distortion of lower symmetry was looked for, except any that an order of spins or orbitals brings, so the crystal may be unstable against one.", "The hull is built from a list of measured and predicted phases of these elements, in the same method. Most of those were relaxed by a learned potential and then loosely by DFT, which in a few left the potential's cell as it was.", "The states at the Fermi level are averaged over about 0.1 eV.", "The formation energy is relative to hcp Mg, α-Ga and fcc Al.", "Our list of phases has no other structure of this formula, so none was compared."], "values": {"formation_energy_eV_per_atom": -0.014, "energy_above_hull_meV_per_atom": 79, "cohesive_energy_eV_per_atom": 2.7, "band_gap_eV": 0.0, "states_at_fermi_level_per_eV_per_atom": 0.35, "unenhanced_sommerfeld_coefficient_mJ_per_K2_per_mol_of_atoms": 0.83, "density_g_per_cm3": 3.1, "volume_Å3_per_atom": 18.45, "magnetic_order": "none", "dimensions_of_bonding": 3, "is_polar": false, "nearest_neighbours_Å": {"Al–Al": 2.66, "Ga–Al": 2.75, "Mg–Al": 2.96}, "neighbours": {"Mg": "6 Al (4 at 2.96 and 2 at 3.05 Å), 3 Mg (2 at 2.97 and 1 at 3.04 Å) and 4 Ga at 3.09 Å", "Ga": "2 Al at 2.75 Å, 2 Ga at 2.97 Å and 8 Mg at 3.09 Å [cuboctahedron]", "Al": "4 Al (2 at 2.66 and 2 at 2.97 Å), 1 Ga at 2.75 Å and 6 Mg (4 at 2.96 and 2 at 3.05 Å)"}, "lowest_mixture_of_other_formulas": [{"formula": "Mg2Ga", "space_group": "P-62c", "share_of_atoms": 0.6, "formation_energy_eV_per_atom": -0.154, "structure_is_from": "the Materials Project"}, {"formula": "Al", "share_of_atoms": 0.4}], "energy_above_that_mixture_meV_per_atom": 79}, "structure": {"cell": {"a": 4.475, "b": 13.877, "c": 2.972}, "sites": [["Mg", "4i", 0, 0.1095, 0], ["Ga", "2c", 0.5, 0, 0.5], ["Al", "4j", 0, 0.3017, 0.5]], "relaxed_in": "r²SCAN", "before_relaxation": {"source": "a calculated one from the Alexandria database", "space_group": "P2/m", "cell": {"a": 4.439, "b": 2.972, "c": 7.503, "beta": 106.39}, "sites": [["Mg", "2m", 0.3871, 0, 0.7822], ["Ga", "1b", 0, 0.5, 0], ["Al", "2n", 0.1984, 0.5, 0.394]]}}, "notes_on_the_results": {"notes": ["The crystal's relaxation began in space group P2/m with 5 atoms in the primitive cell, and ended within 0.03 Å of the higher symmetry of space group Cmmm.", "No moments survive from a start with parallel spins."]}, "run_times": {"relaxation_and_ground_state": ["The learned potential PET-MAD, first guess at the structure, which DFT may not use (5 atoms): 13 s on 4 vCPUs (AMD EPYC).", "r²SCAN single point, 3 runs (5 atoms): from 6 s (96 k-points, spin-polarised) to 9 s (336 k-points, spin-polarised, light settings) on 4 vCPUs (AMD EPYC), summing to 21 s.", "r²SCAN relaxation, 2 runs (5 atoms): 9 s (432 k-points, 9 steps) and 17 s (968 k-points, 11 steps) on 16 vCPUs (AMD EPYC).", "r²SCAN single point with band energies (5 atoms, 486 k-points, bands at 628 k-points): 7 s on 16 vCPUs (AMD EPYC).", "Together these used 11 vCPU-minutes."]}}